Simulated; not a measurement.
{"formula": "PtAsP", "space_group": "P2_13", "property": "Seebeck coefficient against doping and temperature", "of": {"carriers": "holes"}, "method": {"name": "Boltzmann equation at a constant relaxation time, on HSE06's bands with spin–orbit coupling, as our own script fitted them to its levels and r²SCAN's", "program": "The DFT code and BoltzTraP2 26.3.1", "known_error": "In our tests on 16 doped crystals with gaps under 1 eV in r²SCAN, it missed 66 measured coefficients by 20 μV/K in the median, and nine in ten by under 70."}, "notes": ["BoltzTraP2 interpolated the bands from 301 k-points that symmetry leaves distinct, and misses further points near the edges by about 2 meV.", "Each mass is that of one parabolic band with as many holes and the same conductivity or Seebeck coefficient.", "While one sign of carrier conducts, the coefficient depends on how the relaxation time changes with energy, and not on its length. The second set of values has scattering in proportion to the density of states, which in doped crystals missed measurements by more, nearly always falling short, and sometimes had the wrong sign.", "The highest power factor is sought among the dopings of 10¹⁷ to 10²¹ per cm³ that give the coefficient the carriers' own sign, and leave the Fermi level within 0.5 eV of the gap.", "Doping only moves the Fermi level in the static crystal's bands, which is crude at 10²¹ per cm³. Phonon drag and polarons are left out, and whether the crystal can be so doped or so heated isn't calculated."], "caution": "Some of these results are doubtful; see the notes after them.", "structure": {"cell": {"a": 5.866}, "sites": [["Pt", "4a", 0.2591, 0.2591, 0.2591], ["As", "4a", 0.636, 0.636, 0.636], ["P", "4a", 0.8628, 0.8628, 0.8628]], "relaxed_in": "r²SCAN", "starting_structure": "a calculated one from the Materials Project"}, "values": {"net_doping_per_cm3": [1e+18, 1e+19, 1e+20, 1e+21], "seebeck_coefficient_microvolt_per_K": {"300 K": [492, 299, 140, 40], "600 K": [607, 410, 224, 78], "900 K": [657, 471, 278, 112]}, "seebeck_coefficient_with_scattering_by_density_of_states_microvolt_per_K": {"300 K": [409, 218, 76, 13], "600 K": [522, 326, 150, 26], "900 K": [561, 390, 202, 47]}, "conductivity_over_relaxation_time_1e18_per_ohm_m_s": {"300 K": [0.13, 1.3, 12, 100], "600 K": [0.12, 1.1, 11, 92], "900 K": [0.11, 1.0, 10, 83]}, "undoped_seebeck_coefficient_microvolt_per_K": {"600 K": 124, "900 K": 199}, "undoped_seebeck_coefficient_with_scattering_by_density_of_states_microvolt_per_K": {"600 K": -430, "900 K": -164}, "undoped_conductivity_over_relaxation_time_1e18_per_ohm_m_s": {"600 K": 0.00023, "900 K": 0.017}, "undoped_carriers_of_each_sign_per_cm3": {"600 K": 1100000000000000.0, "900 K": 1e+17}, "fermi_level_below_the_valence_band_top_eV": {"300 K": [-0.08, -0.01, 0.07, 0.27], "600 K": [-0.22, -0.1, 0.03, 0.26], "900 K": [-0.39, -0.22, -0.03, 0.23]}, "conductivity_mass_in_electron_masses": {"300 K": [0.22, 0.23, 0.24, 0.28], "600 K": [0.24, 0.25, 0.25, 0.31], "900 K": [0.27, 0.27, 0.28, 0.34]}, "seebeck_mass_in_electron_masses": {"300 K": [0.99, 1.0, 1.2, 1.3], "600 K": [1.2, 1.2, 1.3, 1.4], "900 K": [1.3, 1.3, 1.3, 1.4]}, "highest_power_factor_over_relaxation_time_1e10_W_per_m_K2_s": {"300 K": 25, "600 K": 70, "900 K": 110}, "doping_at_that_power_factor_per_cm3": {"300 K": 2e+20, "600 K": 4e+20, "900 K": 5e+20}, "seebeck_coefficient_at_that_power_factor_microvolt_per_K": {"300 K": 102, "600 K": 136, "900 K": 154}, "gap_of_these_bands_eV": 1.1}, "ground_state": {"method": "r²SCAN", "program": "dft", "energy_above_hull_meV_per_atom": 17, "magnetic_order": "none"}, "notes_on_the_results": {"notes": ["The bands are r²SCAN's, corrected by a fit to HSE06's own levels at 34 k-points. Near the edges the fit misses a point that is left out of it by about 2 meV, on average.", "The bands have a gap of 1.10 eV, against a gap of 0.80 eV in r²SCAN with spin–orbit coupling.", "Within 0.3 eV of their top, the valence bands have maxima at a point near k = (0.38, 0.37, 0) (12 valleys, in one spin–orbit branch) and at a point near k = (0.38, 0.37, 0) (12 valleys, in one spin–orbit branch, 0.06 eV lower). Here k is in the reciprocal axes of the conventional cell. Valleys with a barrier of under 15 meV between them count as one. Where the coupling parts the spins, a valley that is named for a point may lie beside it.", "The undoped crystal's own electrons and holes change the coefficient by 10 μV/K or more up to 10¹⁸ per cm³ at 900 K, and the second set's often at heavier doping and lower temperature too. Those values hang on the gap, and on giving electrons and holes the same relaxation time.", "The undoped values hang on the gap, and the coefficient above all on the assumption that electrons and holes have the same relaxation time. At 600 and 900 K the two sets disagree even in its sign, so the bands alone don't settle it. At 600 K they hold only for a perfect crystal, since a real one's defects can outnumber so few carriers. At 600 K the coefficient can be tens of μV/K off, since the sums count no state over 18 kT from the Fermi level. At 300 K the gap is too wide for the sums to give them.", "The remaining notes are on the crystal's structure and ground state.", "At its size, the gap in r²SCAN is typically 20 to 40% too narrow, by our tests, and can be under half the real one."]}, "run_times": {"this_property": ["r²SCAN+SOC single point with band energies, 10 runs (12 atoms, 5×5×5 k-mesh): from 10 s (bands at 4 k-points) to 32 s (bands at 73 k-points) on 16 vCPUs (AMD EPYC), summing to 3.2 min.", "Gaussian-process model of a hybrid's correction to the bands, 3 runs: 2 s each on 4 vCPUs (Intel Xeon), summing to 6 s.", "HSE06+SOC single point with band energies, 3 runs (12 atoms, 3×3×3 k-mesh, light settings): from 2.1 min (bands at 9 k-points) to 3.3 min (bands at 12 k-points) on 16 vCPUs (AMD EPYC), summing to 7.7 min.", "BoltzTraP2, band interpolation and Boltzmann transport (12 atoms, 18 bands, 301 irreducible k-points): 14 s on 4 vCPUs (Intel Xeon).", "BoltzTraP2, band interpolation and search for valleys (12 atoms, 18 bands, 301 irreducible k-points): 10 s on 4 vCPUs (Intel Xeon).", "Together these used 2.9 vCPU-hours."]}}